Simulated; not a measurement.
{"formula": "KI", "space_group": "Fm-3m", "property": "the optical frequencies, with the atoms that move in each", "method": {"name": "lattice dynamics at Γ, starting from the crystal as relaxed in optB86b-vdW", "program": "VASP 6.6.1", "run_in": "optB86b-vdW", "as_run": ["VASP calculated the vibrations at Γ from displacements in optB86b-vdW, for the relaxed crystal."], "in_general": "The harmonic frequencies at the zone centre of the primitive cell are calculated in the ground state's own method and magnetic order, for a metal or an insulator. They leave out the longitudinal shift, anharmonicity and the rest of the zone, so they can't show that a crystal is stable. Against 15 or more crystals' measurements, r²SCAN's and HSE06's highest frequency was typically 2 or 3% off, more if soft. Our DFT code gives the force constants, or VASP the forces on displaced atoms, from which our own scripts take them. The scripts impose the crystal's symmetry and the acoustic sum rule, and find the modes."}, "notes": ["VASP calculated the vibrations at Γ from displacements in optB86b-vdW, for the relaxed crystal."], "structure": {"cell": {"a": 7.014}, "sites": [["K", "4a", 0, 0, 0], ["I", "4b", 0.5, 0.5, 0.5]], "relaxed_in": "optB86b-vdW", "starting_structure": "a measured one from the Crystallography Open Database"}, "values": {"lowest_optical_vibration_at_Γ_in_cm⁻¹": 107, "highest_vibration_at_Γ_without_the_longitudinal_shift_in_cm⁻¹": 107}, "notes_on_the_results": {"notes": ["Optical vibrations at Γ in cm⁻¹: 107 (×3). Its kinetic energy is 76% K and 24% I. In a polar crystal these are the transverse frequencies.", "Each element's frequency in cm⁻¹, if one of its atoms moved in every primitive cell, all in step, with the other atoms held, as a root mean square over sites and directions: K 93 and I 52. The root mean square of all the frequencies at Γ, with the three acoustic ones as zero, is 76 cm⁻¹."]}, "run_times": {"this_calculation": ["VASP, optB86b-vdW forces in one displaced cell for Γ phonons, 2 runs (2 atoms, 5×5×5 k-mesh): 22 to 25 s each on 16 vCPUs (AMD EPYC)."]}}